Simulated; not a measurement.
{"formula": "Co2MnSn", "space_group": "Fm-3m", "property": "relaxed structure and ground state", "method": {"name": "AM05", "program": "VASP 6.6.1", "in_general": "The crystal is relaxed with density functional theory in VASP, a plane-wave PAW code, using AM05, a GGA functional, with spin. DFT starts from a learned potential's guess (PET-MAD or PET-OMat) where that lies near the starting structure, and from the starting structure too where the guess goes far. A few collinear magnetic orders are tried wherever a moment survives, and the relaxation keeps the starting symmetry unless such an order lowers it. All this is at 0 K, for perfectly ordered crystals, without zero-point energy, spin–orbit coupling, a Hubbard U or long-range dispersion forces. VASP gives the energies, forces and stresses, and our own optimiser moves the atoms and the cell, with the stress corrected for the finite cutoff."}, "structure": {"cell": {"a": 5.893}, "sites": [["Co", "8c", 0.25, 0.25, 0.25], ["Mn", "4a", 0, 0, 0], ["Sn", "4b", 0.5, 0.5, 0.5]], "relaxed_in": "AM05", "starting_structure": "a measured one from the Crystallography Open Database", "before_relaxation": {"space_group": "Fm-3m", "cell": {"a": 6.01}, "sites": [["Co", "8c", 0.25, 0.25, 0.25], ["Mn", "4a", 0, 0, 0], ["Sn", "4b", 0.5, 0.5, 0.5]]}}, "values": {"volume_Å3_per_atom": 12.79, "density_g_per_cm3": 9.46, "formation_energy_eV_per_atom": -0.106, "band_gap_eV": 0.0, "magnetic_order": "ferromagnetic", "net_spin_moment_μB_per_formula_unit": 5.02, "largest_atomic_spin_moment_μB": 3.07}, "measured": ["Measured at an unlisted temperature: a = 6.010 Å (Monatshefte für Chemie 107, 977, 1976; COD 1525316). The relaxed volume is 5.7% smaller."], "notes_on_the_results": {"notes": ["Relaxed Co₂MnSn: space group Fm-3m, 4 atoms in the primitive cell, 12.79 Å³ per atom, 9.46 g/cm³", "Neighbours: Co has 4 Mn at 2.55 Å, 4 Sn at 2.55 Å and 6 Co at 2.95 Å. Mn has 8 Co at 2.55 Å and 6 Sn at 2.95 Å. Sn has 8 Co at 2.55 Å and 6 Mn at 2.95 Å.", "Formation energy: −0.106 eV per atom, from ferromagnetic hcp Co (space group P6_3/mmc), fcc Mn (space group Fm-3m, not its usual form) and grey Sn (space group Fd-3m).", "Magnetism: ferromagnetic, with a net moment of 5.02 μB per formula unit (μ₀M = 1.144 T). The moments within atomic spheres, whose radii are about 0.4 of each atom's shortest bond and so grow with it, are Co 0.99, Mn 3.07, Sn −0.03 μB.", "This is the lowest state found from eight collinear starts. On the structure relaxed from parallel spins, rougher runs with fewer k-points give the states these energies in meV per Co or Mn atom, by the share of Mn–Mn pairs that are opposed: parallel, 0; half at 4.17 Å and 2/3 at 5.89 Å, +98; half at 4.17 Å and all at 5.89 Å, +110; 2/3 at 4.17 Å and none at 5.89 Å, +117. With each relaxed and with the full k-points, the best other state of this shape lies 111 meV per Co or Mn atom higher. One opposed order ends in a cell of another shape, which differs from this one by a strain of up to 11%, and lies 86 meV per Co or Mn atom above this state. That isn't a coupling of the spins, and isn't counted as one. An order that turns over less often, as with two layers up and two down, or unevenly, as with one spin in four, lies closer to parallel spins, at +98 meV per Co or Mn atom in the rougher runs, but isn't counted as the best other state. The list leaves out further states, from +124 up.", "Band gap (AM05): none, so it is a metal. The density of states at the Fermi level, averaged over about 0.1 eV, is 0.32 per eV per atom. Its spin polarisation is 82%, in favour of the majority spin. It isn't a half-metal: the minority spin has a gap of 0.21 eV, but the Fermi level lies 0.16 eV below it."]}, "run_times": {"this_calculation": ["VASP, AM05 single point, 12 runs (spin-polarised): from 17 s (4 atoms, 432 k-points, light settings) to 3.6 min (8 atoms, 500 k-points) on 16 vCPUs, summing to 20 min.", "VASP, AM05 single point (16 atoms, 108 k-points, spin-polarised, light settings): 2.9 min on 32 vCPUs (Intel Xeon).", "The learned potential PET-OMat, finite-difference Hessian to precondition DFT's relaxation, 6 runs: from 11 s (4 atoms) to 12 s (8 atoms) on 4 vCPUs (AMD EPYC), summing to 67 s.", "VASP, AM05 relaxation, 6 runs (spin-polarised): from 66 s (4 atoms, 7×7×7 k-mesh, 3 steps) to 6.8 min (8 atoms, 245 k-points, 7 steps) on 16 vCPUs, summing to 24 min.", "VASP, AM05 single point with band energies (4 atoms, 13×13×13 k-mesh, bands at 109 k-points, spin-polarised): 66 s on 16 vCPUs (AMD EPYC).", "Together these used 13 vCPU-hours."]}}